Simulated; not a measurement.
{"property": "how strain changes a hop's barrier", "host": "monoclinic HfO2", "formula": "HfO2", "defect": "an interstitial Mn", "symbol": "Mn_i", "method": "Plane-wave PAW DFT, in a supercell of 144 sites with one k-point away from Γ, Gaussian smearing of 0.01 eV and no symmetry, at 0 K and without vibrations, dispersion or spin–orbit coupling. The starts are the lowest form and the highest saddle of the lowest path for long-range travel that a search with elastic bands had found in r²SCAN, without strain and with an older build. r²SCAN relaxed the atoms to 0.005 eV/Å without strain, and to 0.01 at each strain of the series. The saddle, to twice those forces, came from a minimum-mode search that tested its curvature and order once but not its ends, and was mostly followed by relaxations across that mode and our own Newton steps along it. HSE06 and PBEsol each moved the atoms again, without strain. Each method has its own lattice and elastic constants, and its cutoff's middle is 570 eV in r²SCAN, 510 eV in HSE06 and 510 eV in PBEsol. Each relaxed cell was searched for lower electronic states, with an open shell's net spin held. A strained one starts from the unstrained structure and magnetic order, so another form may come lower under strain. Dipoles come from the stress less the perfect supercell's, averaged over the defect's own symmetry. Charged formation energies have Kumagai and Oba's correction, with r²SCAN's static permittivity and its slope in the strain. Their dipoles take the band edge's own slope, in place of the program's estimated offset. A barrier is a plain difference of energies.", "known_error": "This kind missed its check against measurements. The main methods missed five measured migration volumes, all small, by 93% of their mean size on average. Only one was in a host with a gap, germanium, where r²SCAN has the right sign but over twice the size. No saddle's anisotropy was checked. A migration volume can depend on the supercell's size, mostly in oxides and Ge. In r²SCAN a larger supercell changed 13 of 77 migration volumes by over 10% and 0.5 Å³, with a median of 19% among those. Ten of them were among the 32 in oxides, and two among the five in Ge.", "definitions": "Strain and stress are positive in tension. The conventional cell's a lies along x and its b in the plane of x and y, and tensors are listed as xx, yy, zz, yz, xz and xy. The elastic dipole is minus the formation energy's slope in the strain, with the atoms' chemical potentials fixed. The relaxation volume is that energy's slope in the pressure, where 1 Å³ is 6.24 meV/GPa. It's the crystal's change of volume at a fixed number of sites. An atom's listed neighbours are only its nearest, and may leave out bonds that are over about a tenth longer. A charged defect's values depend on where its electrons go, and have the Fermi level tied to the valence band's top unless they name the conduction band. Where a strain splits either edge, dipoles and slopes take its mean. The barrier is the saddle's energy over the lowest form's, which needn't lie beside it, and leaves out the defect's formation. The migration dipole is the saddle's less the mean over the lowest form's orientations, and a positive migration volume means that pressure raises the barrier. Under biaxial strain the crystal is a film on the named plane with a free face, and under uniaxial stress a bar along the named direction with free sides, both by linear elasticity.", "notes": ["Another saddle on the path lay within 0.15 eV of this one, and could become the highest under strain.", "Another path's top lay within 0.15 eV of this saddle, and could come lower under strain.", "This charge needn't be the stable one at a given Fermi level.", "Without strain, one such path runs only within one plane, or any equivalent one, and the search found none as low that spreads further.", "All the methods share a supercell and k-point that needn't have the host's symmetry. Where an unpaired electron has nearly equal orbitals to choose from, that can pick one or turn the dipole."], "host_crystal": {"space_group": "P2_1/c", "a_b_c_Å": {"r²SCAN": [5.113, 5.182, 5.295], "HSE06": [5.127, 5.174, 5.302], "PBEsol": [5.096, 5.177, 5.271]}, "β_in_r²SCAN_degrees": 99.5, "volume_per_atom_Å3": {"r²SCAN": 11.53, "HSE06": 11.56, "PBEsol": 11.43}, "bulk_modulus_GPa": {"r²SCAN": 195, "HSE06": 209, "PBEsol": 185}, "elastic_constants_in_r²SCAN_GPa": {"C11": 346, "C12": 180, "C13": 97, "C15": 48, "C22": 431, "C23": 173, "C25": -9, "C33": 280, "C35": 8, "C44": 96, "C46": -11, "C55": 100, "C66": 142}, "band_gap_eV": {"r²SCAN": 4.59, "HSE06": 5.72, "PBEsol": 3.97}, "gap_under_pressure_meV_per_GPa": {"r²SCAN": 5.4, "HSE06": 0.4, "PBEsol": 9.3}}, "lowest_form": {"charge": 3, "net_spin_μB": 4, "structure_in_r²SCAN": {"point_group_within_0.04_Å": "-1", "in_words": "One Mn lies between the sites, with 4 O at 1.86 Å and 2 Hf at 2.62 Å. The host's other largest moves are Hf by 0.36 Å and Hf by 0.36 Å. The largest moments, in μB, are 3.42 on Mn.", "nearest_atoms_Å": ["Mn 0.00 0.00 0.00", "O 0.49 1.61 -0.79", "O -0.03 -0.80 -1.68", "O -0.49 -1.61 0.79", "O 0.03 0.80 1.68", "Hf 1.97 0.25 -1.72", "Hf -1.97 -0.25 1.72"]}, "Bader_charges_and_volumes_in_r²SCAN": "Mn +1.65 e and 8.0 Å³; the perfect host's Hf +2.73 e and 9.8 Å³; the perfect host's O -1.36 e and 12.4 Å³", "elastic_dipole_eV": {"r²SCAN": [5.5, 16.5, 11.1, 0.0, -4.4, 6.1], "HSE06": [6.3, 16.6, 13.5, -0.3, -4.8, 6.4], "PBEsol": [4.0, 15.6, 8.8, 0.1, -3.5, 5.6]}, "relaxation_volume_Å3": {"r²SCAN": 8.3, "HSE06": 9.1, "PBEsol": 7.1}, "relaxation_volume_with_the_Fermi_level_at_the_conduction_band_Å3": {"r²SCAN": 10.9, "HSE06": 9.3, "PBEsol": 11.5}}, "saddle": {"charge": 3, "net_spin_μB": 4, "structure_in_r²SCAN": {"point_group_within_0.04_Å": "1", "in_words": "One Mn lies between the sites, with 4 O at 1.80 to 2.08 Å. One Hf lies between the sites, with 6 O at 1.96 to 2.19 Å. A site of Hf, which in the perfect crystal has 7 neighbours at a mean 2.15 Å, is empty, with 7 O at 2.08 to 2.36 Å from its middle. The host's other largest moves are O by 0.52 Å, O by 0.42 Å and O by 0.35 Å. The largest moments, in μB, are 3.46 on Mn.", "nearest_atoms_Å": ["Mn -0.18 -1.44 0.67", "Hf 0.51 0.93 -0.99", "O 1.12 -0.95 -0.47", "O 0.50 -0.52 2.08", "O 1.43 1.61 0.60", "O -1.92 -0.83 1.39", "O -1.00 2.19 -1.17", "O 1.70 2.32 -1.92", "O -0.82 -2.81 -0.77", "O -1.17 -0.35 -1.42", "O 1.24 -0.03 -2.82", "O -1.51 2.13 1.56"]}, "Bader_charges_and_volumes_in_r²SCAN": "Mn +1.68 e and 8.1 Å³; Hf +2.62 e and 10.0 Å³", "elastic_dipole_eV": {"r²SCAN": [23.4, 28.2, 38.7, -6.6, 0.8, 3.1], "HSE06": [24.1, 30.4, 39.0, -7.5, 0.1, 5.1], "PBEsol": [20.6, 26.5, 34.4, -5.5, 1.4, 1.3]}, "relaxation_volume_Å3": {"r²SCAN": 25.8, "HSE06": 24.5, "PBEsol": 24.0}, "relaxation_volume_with_the_Fermi_level_at_the_conduction_band_Å3": {"r²SCAN": 28.4, "HSE06": 24.7, "PBEsol": 28.4}}, "hop": {"largest_moves_between_its_ends": "Mn by (-1.2, 2.6, 0.1) Å", "barrier_eV": {"r²SCAN": 3.0, "HSE06": 2.88, "PBEsol": 2.96}, "migration_dipole_eV": {"r²SCAN": [17.9, 11.7, 27.7, -6.6, 5.2, 3.1], "HSE06": [17.9, 13.9, 25.6, -7.5, 4.9, 5.1], "PBEsol": [16.7, 11.0, 25.6, -5.5, 4.8, 1.3]}, "migration_volume_Å3": {"r²SCAN": 17.6, "HSE06": 15.5, "PBEsol": 16.9}, "slopes_of_the_barrier": {"meV_per_%_of_biaxial_strain": {"(0 0 1)": {"r²SCAN": -16, "HSE06": -65, "PBEsol": -24}}, "meV_per_%_of_strain_under_uniaxial_stress": {"[1 0 0]": {"r²SCAN": -82, "HSE06": -69, "PBEsol": -74}}}, "classical_rates_with_an_assumed_prefactor_of_1e13_per_s": {"at_400_°C": {"log10_of_hops_per_s": {"r²SCAN": -9.4, "HSE06": -8.6, "PBEsol": -9.2}, "factor_at_1_GPa_of_pressure": {"r²SCAN": 0.15, "HSE06": 0.19, "PBEsol": 0.16}, "range_of_the_methods_in_decades": 0.9}, "at_1000_°C": {"log10_of_hops_per_s": {"r²SCAN": 1.1, "HSE06": 1.6, "PBEsol": 1.3}, "factor_at_1_GPa_of_pressure": {"r²SCAN": 0.37, "HSE06": 0.41, "PBEsol": 0.38}, "range_of_the_methods_in_decades": 0.5}}}, "agreement_of_the_methods": "Each of the defect's volumes and slopes has 3 methods. Of the 7 that aren't close to zero, they agree on every sign, and their range is a median 16% of the largest size.", "series_in_r²SCAN": {"hydrostatic_pressure": {"volume_change_%": [-1.5, 0.0, 1.5], "pressure_GPa": [2.81, 0.0, -3.03], "lowest_form": {"mean_distance_from_Mn_to_its_4_nearest_O_Å": [1.856, 1.858, 1.861]}, "saddle": {"mean_distance_from_Mn_to_its_3_nearest_O_Å": [1.869, 1.868, 1.869]}, "barrier_eV": [3.32, 2.996, 2.683]}, "biaxial_strain_on_(0 0 1)": {"strain_%": [-2.0, -1.0, 0.0, 1.0, 2.0], "stress_GPa": [-8.93, -4.41, 0.0, 4.25, 8.31], "volume_change_per_unit_strain": 1.05, "lowest_form": {"mean_distance_from_Mn_to_its_4_nearest_O_Å": [1.858, 1.858, 1.858, 1.858, 1.858]}, "saddle": {"mean_distance_from_Mn_to_its_3_nearest_O_Å": [1.817, 1.83, 1.868, 1.923, 1.953]}, "barrier_eV": [3.049, 3.032, 2.996, 2.989, 2.966]}, "uniaxial_stress_along_[1 0 0]": {"strain_%": [-1.0, 0.0, 1.0], "stress_GPa": [-2.36, 0.0, 2.48], "volume_change_per_unit_strain": 0.52, "lowest_form": {"mean_distance_from_Mn_to_its_4_nearest_O_Å": [1.86, 1.858, 1.856]}, "saddle": {"mean_distance_from_Mn_to_its_3_nearest_O_Å": [1.866, 1.868, 1.87]}, "barrier_eV": [3.086, 2.996, 2.921]}}, "run_times": ["r²SCAN relaxation and search for lower states of the perfect supercell, in the DFT code (144 atoms): 178 s on 16 vCPUs (AMD EPYC).", "r²SCAN relaxation and search for lower states, in the DFT code (145 atoms): 170 s on 16 vCPUs (AMD EPYC).", "r²SCAN relaxations and searches for lower states under strain of the perfect supercell, in the DFT code, 3 runs (144 atoms): 237 to 475 s each on 16 vCPUs (AMD EPYC).", "r²SCAN relaxations and searches for lower states under strain, in the DFT code (145 atoms): 1,225 s on 16 vCPUs (AMD EPYC).", "r²SCAN saddle search and search for lower states, in the DFT code (145 atoms): 949 s on 16 vCPUs (AMD EPYC).", "r²SCAN saddle searches and searches for lower states under strain, in the DFT code (145 atoms): 4,928 s on 16 vCPUs (AMD EPYC).", "HSE06 relaxation and search for lower states of the perfect supercell, in the DFT code (144 atoms): 42 s on one H200.", "HSE06 relaxation and search for lower states, in the DFT code (145 atoms): 40 s on one H200.", "HSE06 saddle search and search for lower states, in the DFT code (145 atoms): 61 s on one H200.", "PBEsol relaxation and search for lower states of the perfect supercell, in the DFT code (144 atoms): 105 s on 8 vCPUs (AMD EPYC).", "PBEsol relaxation and search for lower states, in the DFT code (145 atoms): 304 s on 8 vCPUs (AMD EPYC).", "PBEsol saddle search and search for lower states, in the DFT code (145 atoms): 1,562 s on 8 vCPUs (AMD EPYC)."]}